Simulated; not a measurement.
{"formula": "USi2", "space_group": "I4_1/amd", "property": "relaxed structure and ground state", "method": {"name": "PBE0", "program": "dft", "in_general": "The crystal is relaxed with density functional theory in a plane-wave PAW code, using PBE0, a hybrid functional with a quarter of exact exchange, with spin. DFT starts from a learned potential's guess (PET-MAD or PET-OMat) where that lies near the starting structure, and from the starting structure too where the guess goes far. A few collinear magnetic orders are tried wherever a moment survives, and the relaxation keeps the starting symmetry unless such an order lowers it. All this is at 0 K, for perfectly ordered crystals, without zero-point energy, spin–orbit coupling, a Hubbard U or long-range dispersion forces. Here r²SCAN relaxes each crystal first and searches its magnetic orders. PBE0 then relaxes it again on a coarser k-mesh, and its energy is corrected to the usual mesh by the change that r²SCAN shows between the two. In HSE06, where we tested it, that leaves an error of about 2 meV per atom in an insulator, and up to 20 in a metal. Where both functionals give a crystal no moments and a gap of over 0.15 eV, and r²SCAN shows that the coarser mesh displaces its structure, that is corrected in the same way.", "caveats": ["Elemental U has several states of the f electrons in PBE0, and we haven't checked that the lowest is found. So a formation energy is less sure than usual.", "The moments on uranium are the spins alone, without the orbital moment, which opposes the spin and is usually as large or larger. The real moments on uranium, and their order, may be quite different, and in many such metals they vanish.", "Real samples usually lack some of their Si. This is the ideal structure, with none missing."]}, "notes": ["The moments on uranium are the spins alone, without the orbital moment, which opposes the spin and is usually as large or larger. The real moments on uranium, and their order, may be quite different, and in many such metals they vanish.", "Uranium has no stable isotope, so this crystal is radioactive.", "PBE0 began from r²SCAN's result, and ran on a coarser k-mesh. Its energy is corrected to the usual mesh by the change that r²SCAN shows between the two, which in a metal leaves it uncertain by 5 to 20 meV per atom.", "Elemental U has several states of the f electrons in PBE0, and we haven't checked that the lowest is found. So a formation energy is less sure than usual."], "caution": "Some of these results are doubtful; see the notes after them.", "values": {"volume_Å3_per_atom": 18.89, "density_g_per_cm3": 8.62, "formation_energy_eV_per_atom": -0.626, "band_gap_eV": 0.0, "magnetic_order": "antiferromagnetic", "net_spin_moment_μB_per_formula_unit": 0.0, "largest_atomic_spin_moment_μB": 2.34}, "structure": {"origin_choice": 2, "cell": {"a": 3.927, "c": 14.695}, "sites": [["U", "4a", 0, 0.75, 0.125], ["Si", "8e", 0, 0.25, 0.2934]], "relaxed_in": "PBE0", "starting_structure": "a calculated one from the Materials Project", "before_relaxation": {"left_out_as_compressed": true, "compared_with": "the relaxed cell, which is over 3% larger"}}, "notes_on_the_results": {"notes": ["Relaxed USi₂: space group I4_1/amd, 6 atoms in the primitive cell, 18.89 Å³ per atom, 8.62 g/cm³", "Neighbours: U has 12 Si (8 at 3.02 and 4 at 3.16 Å). Si has 3 Si (2 at 2.34 and 1 at 2.40 Å) and 6 U (4 at 3.02 and 2 at 3.16 Å). The shortest U–U distance is 3.93 Å.", "Formation energy: −0.626 eV per atom, from α-U (space group Cmcm) and Si (space group Fd-3m).", "Magnetism: antiferromagnetic, with no net moment. Spins are opposed in half of the U–U pairs at 3.93 Å and in 1/4 at 4.17 Å. The spins form (112) layers 2.6 Å apart, two up and two down. The moments within atomic spheres, whose radii are about 0.4 of each atom's shortest bond and so grow with it, are U ±2.33 μB. This order is the lowest that a search in r²SCAN found from eight collinear starts. In r²SCAN itself, the best order with opposed spins lies 2.0 meV per U below parallel spins.", "A second start, with a U on the open shells, didn't converge in at least one of the states that were compared. So a lower state may have been missed, which can lie 0.2 eV per atom below this one.", "This order strains the crystal by up to 1.3% and shifts atoms by up to 0.01 Å, which is averaged out in the structure above.", "r²SCAN had relaxed the crystal to 18.70 Å³ per atom.", "Band gap (PBE0): none, so it is a metal."]}, "run_times": {"this_calculation": ["r²SCAN single point, 8 runs (6 atoms): from 6 s (400 k-points, light settings) to 37 s (800 k-points, spin-polarised) on 4 vCPUs (AMD EPYC), summing to 2.5 min.", "r²SCAN single point, 15 runs (spin-polarised): from 20 s (12 atoms, 288 k-points, light settings) to 5.5 min (24 atoms, 288 k-points) on 16 vCPUs, summing to 38 min.", "r²SCAN relaxation, 5 runs (spin-polarised): from 28 s (6 atoms, 400 k-points, 6 steps) to 6.2 min (24 atoms, 96 k-points, 8 steps) on 16 vCPUs (AMD EPYC), summing to 17 min.", "PBE0 single point, 3 runs (24 atoms, 64 k-points, spin-polarised): 35 min to 2.0 h each on 32 vCPUs, summing to 4.1 h.", "PBEsol+U single point, with its SCF unconverged (24 atoms, 9 k-points, spin-polarised): 4.5 min on 4 vCPUs (AMD EPYC).", "PBEsol+U single point, 4 runs (24 atoms, 9 k-points, spin-polarised): 20 s to 5.8 min each on 4 vCPUs (AMD EPYC), summing to 7.8 min.", "PBEsol+U single point (24 atoms, 9 k-points, spin-polarised): 4.0 min on 16 vCPUs (AMD EPYC).", "PBEsol+U search for the lowest filling of the orbitals, 2 runs (24 atoms, 9 k-points, spin-polarised, light settings): 2.6 to 7.0 min each on 4 vCPUs (AMD EPYC).", "PBE0 single point, with its SCF unconverged, 2 runs (24 atoms, 64 k-points, spin-polarised): 6.4 to 11 min each on 32 vCPUs (AMD EPYC).", "PBE0 relaxation, 2 runs (24 atoms, 64 k-points, spin-polarised): 2.4 h (5 steps) and 5.2 h (7 steps) on 32 vCPUs.", "Together these used 399 vCPU-hours."]}}